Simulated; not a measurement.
{"formula": "Au3SbS3", "space_group": "P2_1/c", "property": "relaxed structure and formation energy", "method": {"name": "r²SCAN+rVV10", "program": "our DFT code"}, "notes": ["The values with spin–orbit coupling rest on a further run, with no atom moved. All the others leave it out. In our tests on six compounds, our DFT code and VASP differed by 0.01 eV per atom on average in the coupling's effect on the formation energy.", "The hull is built from a list of measured and predicted phases of these elements, in the same method. Most of those were relaxed by a learned potential and then loosely by DFT, which in a few left the potential's cell as it was.", "In our tests the cohesive energies of 22 transition metals missed by 0.4 eV per atom on average, and a compound carries its elements' errors in proportion.", "A label such as Au1 counts that element's sites, in the structure's order.", "The formation energy is relative to fcc Au, rhombohedral Sb and orthorhombic S₈.", "Without spin–orbit coupling, a narrow gap in r²SCAN+rVV10 of a compound of Sb, Te, Hg or Tl can be too wide as well as too narrow.", "With spin–orbit coupling a gap in r²SCAN+rVV10 is usually too narrow, so it needn't be nearer the real one than the gap without."], "caution": "Some of these results are doubtful; see the notes after them.", "structure": {"cell": {"a": 6.326, "b": 15.026, "c": 6.969, "beta": 112.1}, "sites": [["Au", "4e", -0.0153, 0.248, 0.3635], ["Au", "4e", 0.05, 0.5894, 0.9045], ["Au", "4e", 0.459, 0.2271, 0.8759], ["Sb", "4e", 0.2827, 0.0329, 0.1637], ["S", "4e", 0.0421, 0.6477, 0.3988], ["S", "4e", 0.3325, 0.08, 0.8256], ["S", "4e", 0.4419, 0.6239, 0.0617]], "relaxed_in": "r²SCAN+rVV10", "before_relaxation": {"source": "a guess, made by putting other elements into another crystal's structure, and relaxing or resizing it with learned potentials", "space_group": "P2_1/c", "cell": {"a": 6.906, "b": 15.888, "c": 7.089, "beta": 119.53}, "sites": [["Au", "4e", 0.0094, 0.2402, 0.3416], ["Au", "4e", 0.0469, 0.6042, 0.9129], ["Au", "4e", 0.4687, 0.2279, 0.887], ["Sb", "4e", 0.2847, 0.0495, 0.1391], ["S", "4e", 0.022, 0.6557, 0.4394], ["S", "4e", 0.34, 0.0891, 0.8231], ["S", "4e", 0.4269, 0.6307, 0.0515]]}}, "values": {"formation_energy_eV_per_atom": -0.112, "energy_above_hull_meV_per_atom": 40, "cohesive_energy_eV_per_atom": 3.46, "band_gap_eV": 0.95, "gap_is_direct": true, "least_direct_gap_eV": 0.95, "density_g_per_cm3": 8.75, "volume_Å3_per_atom": 21.92, "magnetic_order": "none", "formation_energy_with_spin_orbit_eV_per_atom": -0.095, "band_gap_with_spin_orbit_eV": 0.75, "least_direct_gap_with_spin_orbit_eV": 0.75, "dimensions_of_bonding": 3, "is_polar": false, "nearest_neighbours_Å": {"Au–S": 2.32, "Sb–S": 2.46}, "neighbours": {"Au1": "2 S at 2.33 Å (172° apart) and 3 Au (1 at 2.93, 1 at 2.99 and 1 at 3.03 Å)", "Au2": "2 S at 2.35 and 2.36 Å (164° apart), 3 Au (1 at 2.93, 1 at 3.03 and 1 at 3.17 Å) and 1 Sb at 3.20 Å", "Au3": "3 S (1 at 2.32, 1 at 2.33 and 1 at 3.18 Å, the nearest two 175° apart) and 1 Au at 2.99 Å [AuS₃, flat, with angles of 86, 97 and 175°; 1 more S at 3.56 Å]", "Sb": "5 S (3 at 2.46 to 2.59, 1 at 2.94 and 1 at 3.31 Å) and 1 Au at 3.20 Å [1 more S at 3.49 Å]", "S1": "3 Au (2 at 2.33 and 1 at 3.18 Å) and 2 Sb at 2.59 and 3.31 Å", "S2": "2 Au at 2.33 and 2.35 Å (105° apart) and 2 Sb at 2.59 and 2.94 Å", "S3": "2 Au at 2.32 and 2.36 Å and 1 Sb at 2.46 Å"}, "shortest_distances_of_other_pairs_Å": {"Sb–Sb": 3.58}, "lowest_mixture_of_other_formulas": [{"formula": "AuS", "space_group": "C2/m", "share_of_atoms": 0.429, "formation_energy_eV_per_atom": -0.089, "structure_is_from": "our own calculations"}, {"formula": "Sb2S3", "space_group": "Pnma", "share_of_atoms": 0.357, "formation_energy_eV_per_atom": -0.319, "structure_is_from": "the Materials Project"}, {"formula": "Au", "share_of_atoms": 0.214}], "energy_above_that_mixture_meV_per_atom": 40}, "notes_on_the_results": {"notes": ["DFT reaches this structure both by itself and after a learned potential has taken the relaxation's first steps. No distortion of lower symmetry was looked for, except any that an order of spins or orbitals brings, so the crystal may be unstable against one.", "Through its 2 S, Au1 shares corners with 4 Au (Au–S–Au 74 to 97°) and 4 Sb. Through its 2 S, Au2 shares corners with 2 Au (Au–S–Au 105 to 117°) and 3 Sb. Through its 3 S, Au3 shares an edge with 1 Sb, and corners with 4 Au (Au–S–Au 74 to 117°) and 3 Sb. Through its 5 S, Sb shares edges with 1 Au and 2 Sb, and corners with 10 Au.", "The crystal's strongest bonds, judged by their lengths, formed layers before its relaxation, and now form a three-dimensional network. A bond that joins them, Sb–S, has shortened from 3.31 to 2.94 Å.", "Another structure of this formula, one built by analogy with a form of Ag₃SbS₃, in space group R3c, lies 40 meV per atom below the crystal. That structure has a formation energy of −0.152 eV per atom and 21.9 Å³ per atom, and is listed with 14 atoms in its primitive cell. On its own mesh of k-points, that structure's gap is 1.3 eV in r²SCAN+rVV10.", "No moments survive from a start with parallel spins.", "The band gap is direct, at Γ.", "Its band edges weren't searched for again with spin–orbit coupling, so its gap with that may be too wide."], "on_the_method": {"known_error": "On compounds with a large volume per atom in our tests, it missed measured formation enthalpies by 0.06 eV per atom and volumes by 1.7% on average. Its competing phases and elements may have used any of our builds. Put on one zero, their energies agreed within 0.13 meV per atom in nine of ten, but about one magnetic run in fifty ended in another state."}}, "run_times": {"relaxation_and_ground_state": ["The learned potential PET-MAD, first guess at the structure, which DFT may not use (28 atoms): 18 s on 4 vCPUs (AMD EPYC).", "Our DFT code, r²SCAN+rVV10 single point, 6 runs (28 atoms): from 13 s (20 k-points) to 52 s (80 k-points) on 16 vCPUs (Intel Xeon), summing to 2.9 min.", "Our DFT code, r²SCAN+rVV10 relaxation, 4 runs (28 atoms): from 14 s (18 k-points, 2 steps) to 86 s (40 k-points, 8 steps) on 16 vCPUs (Intel Xeon), summing to 2.7 min.", "Our DFT code, r²SCAN+rVV10 single point with band energies, 3 runs (28 atoms, 48 k-points): from 22 s (bands at 10 k-points) to 64 s (bands at 108 k-points) on 16 vCPUs (Intel Xeon), summing to 1.9 min.", "Our DFT code, r²SCAN+rVV10+SOC single point with band energies (28 atoms, 20 k-points, bands at 14 k-points): 63 s on 16 vCPUs (Intel Xeon).", "Together these used 2.3 vCPU-hours."]}}